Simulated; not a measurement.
{"formula": "Sb2Te2S", "space_group": "R-3m", "property": "point defect", "of": {"defect": "F on S's site"}, "method": {"name": "r²SCAN+rVV10 supercell at one k-point, searched from several starting structures in PBEsol, corrected for its size, and set against HSE06's band edges", "program": "VASP 6.6.1, with our DFT code for the band edges and the permittivity, and pydefect 0.10.1 for the correction", "known_error": "Twenty donors' levels were 0.15 eV from measured ones on average, but the seven deeper than 0.1 eV were 0.4 off and the worst 1.4; formation energies were 0.5 eV off for Schottky and Frenkel pairs, nearly all in halides, and a like calculation of neutral oxygen vacancies was 0.8 eV off."}, "notes": ["Charges from +1 to −1 were calculated, in a supercell of 50 atoms whose images lie 11.0 Å apart. There, at one mean-value k-point, away from Γ, VASP relaxed nine defect structures with PBEsol, and then, with r²SCAN+rVV10, the best at each charge that the defect held. A relaxation stops, often at its first step in the second functional, once it is predicted to gain under 4 meV more in the first or 8 meV in the second, and that gain is counted. One that runs out of steps may have up to 50 meV left. The size correction (after Kumagai and Oba) uses a static permittivity of 17 to 156 by axis, from our DFT code's perturbation theory with r²SCAN. That functional gives this crystal a direct gap of only 0.30 eV, so the permittivity is a rough one, from a coarse k-mesh that avoids the points of high symmetry.", "F₂ is taken as no richer than at 1000 K and 1 bar, and all else is at 0 K.", "Only the nearest neighbours are listed, so longer bonds may be left out.", "The remaining notes are on the crystal's structure and ground state.", "Without spin–orbit coupling, a narrow gap in r²SCAN+rVV10 of a compound of Sb, Te, Hg or Tl can be too wide as well as too narrow.", "With spin–orbit coupling a gap in r²SCAN+rVV10 is usually too narrow, so it needn't be nearer the real one than the gap without."], "values": {"host_band_gap_eV": 0.46, "stable_charges": [1, 0], "transition_levels": [{"charges": "+1/0", "above_valence_band_eV": 0.46, "below_conduction_band_eV": 0.0, "kind": "shallow donor"}], "formation_energy_with_fermi_level_at_valence_band_top_eV": {"+1": 0.55, "0": 1.0, "-1": 1.64}, "formation_energy_with_fermi_level_in_mid_gap_eV": 0.78, "growth_for_these_energies": {"favours_the_defect": "most", "chemical_potentials_from_elements_at_0_K_eV": {"F": -3.34, "S": -0.52}, "in_equilibrium_with": ["solid Sb₂Te₃ from the Materials Project", "solid SbF₃ from the Materials Project", "solid Sb₈Te₉"]}}, "structure": {"cell": {"a": 4.156, "c": 30.055}, "sites": [["Sb", "6c", 0, 0, 0.3887], ["Te", "6c", 0, 0, 0.2199], ["S", "3a", 0, 0, 0]], "relaxed_in": "r²SCAN+rVV10", "starting_structure": "a calculated one from the Alexandria database"}, "ground_state": {"method": "r²SCAN+rVV10", "program": "our DFT code", "energy_above_hull_meV_per_atom": 2, "magnetic_order": "none"}, "notes_on_the_results": {"notes": ["Aligned by the mean electrostatic potential, HSE06's valence-band top lies 0.14 eV below r²SCAN+rVV10's, and its conduction-band bottom 0.07 eV above r²SCAN+rVV10's, whose gap is 0.25 eV with the supercell's settings. Spin–orbit coupling is left out, and may narrow that gap by up to a few tenths of an eV. Unless it is said below, a deep level stays put while those edges move, so its depth changes by that edge's shift.", "The level (+1/0) is shallow: no deeper state of its electron was found by a search that began in PBEsol, and a hydrogen-like model with a calculated band mass of 0.14 free-electron masses binds it by under 0.01 eV. No negative state was found to be stable in the gap (though the crossing (+1/−1) lies only 0.09 eV inside the conduction band).", "At a charge of +1, it has 6 Sb at 2.74 to 2.98 Å, where S had 6 Sb at 2.92 Å.", "At a charge of −1 it or the atoms near it can rearrange, but the best such structure that was found misses being stable by 0.17 eV where it comes nearest: it has 3 Sb at 2.28 to 2.83 Å, where S had 6 Sb at 2.92 Å (of which 3 Sb are now 3.18 to 3.44 Å away), and lies 1.0 Å off the site.", "These energies put the crystal 2 meV per atom above its competing phases of other formulas, which is within the functional's error, so it is taken as level with them, which narrows the chemical potentials' range or fixes them.", "At a charge of −1 the extra electrons spread widely from each of the search's usual starting structures that settled in PBEsol, whose conduction band lies too low. So four distorted starting structures were relaxed again at a k-point where that band lies 0.49 eV higher. The lowest structure that kept those electrons localised was relaxed in r²SCAN+rVV10 at the usual k-point, and kept them there too."]}, "run_times": {"this_property": ["Our DFT code, r²SCAN single point, 2 runs (5 atoms): 6 s (100 k-points) and 8 s (338 k-points) on 4 vCPUs (AMD EPYC).", "Our DFT code, r²SCAN single point with band energies, 4 runs (5 atoms): from 4 s (121 k-points, bands at 4 k-points) to 7 s (169 k-points, bands at 88 k-points) on 4 vCPUs (AMD EPYC), summing to 23 s.", "Our DFT code, HSE06 single point with band energies (5 atoms, 100 k-points, bands at 4 k-points): 38 s on 16 vCPUs (AMD EPYC).", "Our DFT code, r²SCAN DFPT permittivity and Born charges with their ground state (5 atoms, 64 k-points): 3.6 min on 4 vCPUs (AMD EPYC).", "Our DFT code, r²SCAN DFPT Γ-point phonons with their ground state (5 atoms, 64 k-points): 7.0 min on 4 vCPUs (AMD EPYC).", "pydefect, finite-size charge corrections, 9 runs: 2 to 3 s each on 4 vCPUs (AMD EPYC), summing to 23 s.", "Its runs, timed or not, include those on the perfect crystal, and any on an element, but not those behind its hull of competing phases."]}}